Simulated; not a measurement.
{"series": "Single impacts of Ar at 50 eV on TiN(111), along the normal, aimed at a point 0.1 Å from the highest atom of the first element in the host's formula", "what_changes": "the surface's ending or coverage, and with it the atoms at the aim", "about": "These values are gathered from the members' own records, and the series may have further members that aren't given here. A pair of members is compared in the methods that have both. The methods disagree on it if two put it in opposite orders, each by more than any stated margin, and it's otherwise too close to tell if one is within that margin. Signs are counted likewise. A percentage is null where the mean size is within the margin. Agreement between methods doesn't show that they're right.", "quantities": [{"quantity": "the share of its energy that the projectile takes away, in %", "methods_and_checks": ["Each value is from one trajectory of a neutral atom into a slab at rest, by Born–Oppenheimer dynamics in VASP in the functional that is named. It hasn't been checked against measurements. The periodic cells are small, which can change what leaves and the damage. Such cells were tested against much larger ones with Ar, on a learned potential. Where either cell lost an atom off its top, both lost as many in about 70%. The counts of broken bonds differed by 28% of their mean. Bonds are judged by distance."], "members": [{"member": "TiN(111), with a full layer of NH in the places of the next N", "note": "In r²SCAN: The Ar is reflected, and keeps 3.00 eV (6.0% of its energy). Nothing else leaves within 436 fs. No bond is left broken or new. Its own record lists a doubt.", "r²SCAN": 6.0}, {"member": "TiN(111), with a full layer of O in the places of the next N", "note": "In r²SCAN: The Ar is reflected, and keeps 2.19 eV (4.4% of its energy). Nothing else leaves within 599 fs. No bond is left broken or new. Its own record lists a doubt.", "r²SCAN": 4.4}, {"member": "TiN(111), with a full layer of O in the places of the next N, and H on one O in three", "note": "In r²SCAN: The Ar is reflected, and keeps 2.63 eV (5.3% of its energy). Nothing else leaves within 341 fs. Once relaxed, atoms of the slab that have moved by over 1 Å: 1 Ti (it began level with the host's top). The furthest move is 1.46 Å. Bonds between its remaining atoms that are broken: 3 Ti–N. New ones: none.", "r²SCAN": 5.3}]}, {"quantity": "the projectile's greatest depth beneath the top layer of Ti atoms, in Å", "methods_and_checks": ["Each value is from one trajectory of a neutral atom into a slab at rest, by Born–Oppenheimer dynamics in VASP in the functional that is named. It hasn't been checked against measurements. That layer's height is the one above which the slab at rest has about one such atom per 30 Å²."], "members": [{"member": "TiN(111), with a full layer of NH in the places of the next N", "note": "Its highest Ti, which is bonded to 6 N, lies 0.0 Å above that layer, and its highest atom of any kind 2.1 Å. Its own record lists a doubt.", "r²SCAN": -1.15}, {"member": "TiN(111), with a full layer of O in the places of the next N", "note": "Its highest Ti, which is bonded to 3 N and 3 O, lies 0.0 Å above that layer, and its highest atom of any kind 0.9 Å. Its own record lists a doubt.", "r²SCAN": -1.11}, {"member": "TiN(111), with a full layer of O in the places of the next N, and H on one O in three", "note": "Its highest Ti, which is bonded to 3 N and 3 O, lies 0.0 Å above that layer, and its highest atom of any kind 2.1 Å.", "r²SCAN": -1.13}]}, {"quantity": "the greatest kinetic energy of any of the slab's atoms, in eV", "methods_and_checks": ["Each value is from one trajectory of a neutral atom into a slab at rest, by Born–Oppenheimer dynamics in VASP in the functional that is named. It hasn't been checked against measurements."], "members": [{"member": "TiN(111), with a full layer of NH in the places of the next N", "note": "Its own record lists a doubt.", "r²SCAN": 28.42}, {"member": "TiN(111), with a full layer of O in the places of the next N", "note": "Its own record lists a doubt.", "r²SCAN": 32.15}, {"member": "TiN(111), with a full layer of O in the places of the next N, and H on one O in three", "r²SCAN": 30.16}]}, {"quantity": "the potential energy at the step with the greatest force on the projectile, in eV", "methods_and_checks": ["Single points in VASP on structures from one r²SCAN trajectory for each member, counted from the slab at rest and the projectile far away. All the methods share those structures, and what an impact leaves is partly chance, so their agreement doesn't make a jump between members a trend. No such energy has been checked against a measurement."], "members": [{"member": "TiN(111), with a full layer of NH in the places of the next N", "note": "Its own record lists a doubt.", "r²SCAN": 31.73, "r²SCAN+rVV10": 31.5, "PBEsol": 30.11, "RPBE": 32.43}, {"member": "TiN(111), with a full layer of O in the places of the next N", "note": "Its own record lists a doubt.", "r²SCAN": 30.48, "r²SCAN+rVV10": 30.26, "PBEsol": 29.03, "RPBE": 31.16}, {"member": "TiN(111), with a full layer of O in the places of the next N, and H on one O in three", "r²SCAN": 30.36, "r²SCAN+rVV10": 30.13, "PBEsol": 28.88, "RPBE": 31.09}], "agreement": {"margin": 0.2, "all methods": {"on_each_member's_sign": {"agree": 3, "disagree": 0}, "on_each_pair's_order": {"agree": 2, "disagree": 0, "too_close_to_tell": 1}}, "r²SCAN+rVV10 against r²SCAN": {"on_each_member's_sign": {"agree": 3, "disagree": 0}, "on_each_pair's_order": {"agree": 2, "disagree": 0, "too_close_to_tell": 1}, "mean_difference": -0.227, "mean_absolute_difference_as_percent_of_the_mean_size": 0.7, "mean_absolute_difference_in_changes_between_members_as_percent_of_their_mean_size": 0.7}, "PBEsol against r²SCAN": {"on_each_member's_sign": {"agree": 3, "disagree": 0}, "on_each_pair's_order": {"agree": 2, "disagree": 0, "too_close_to_tell": 1}, "mean_difference": -1.52, "mean_absolute_difference_as_percent_of_the_mean_size": 4.9, "mean_absolute_difference_in_changes_between_members_as_percent_of_their_mean_size": 12.4}, "RPBE against r²SCAN": {"on_each_member's_sign": {"agree": 3, "disagree": 0}, "on_each_pair's_order": {"agree": 2, "disagree": 0, "too_close_to_tell": 1}, "mean_difference": 0.703, "mean_absolute_difference_as_percent_of_the_mean_size": 2.3, "mean_absolute_difference_in_changes_between_members_as_percent_of_their_mean_size": 3.6}}}]}